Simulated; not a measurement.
{"formula": "CaAlSi", "space_group": "P-6m2", "property": "surface energy and work function", "of": {"face": "(1 0 -1 0)", "terminations": ["Al, with Si at 1.21 Å beneath it as cut", "Ca, with Si at 1.21 Å beneath it as cut"]}, "method": {"name": "r²SCAN on a slab", "program": "dft", "known_error": "In our r²SCAN tests, work functions were 0.2 eV too low on average and up to 0.7 (37 faces of 16 crystals), and five elements' mean surface energies within 21% of measurement; compounds' are untested."}, "notes": ["The surface stress is rough: in our test on one face of a metal, it went from 0.8 to 1.9 N/m with the mesh and the thickness.", "The cut breaks 21.7 Ca–Al (3.27 Å), 10.9 Ca–Si (3.27 Å) and 5.4 Al–Si (2.42 Å) bonds per nm², for the two new faces together.", "The slab's two sides differ, so its energy and stress are their means, and any pair of numbers is in the order of the terminations.", "The slab is bare and stoichiometric. A learned potential (PET-OMat) chose its cut and starting positions, from which r²SCAN relaxed it, with its middle held. A reconstruction may have been missed, and no other thickness was tried."], "values": {"mean_surface_energy_J_per_m2": 1.22, "work_function_eV": [4.45, 1.79], "mean_tensile_surface_stress_averaged_over_directions_N_per_m": 1.1, "outer_atoms_move_out_from_slab_middle_A": [{"Al": 0.08}, {"Ca": -0.27}]}, "structure": {"cell": {"a": 4.193, "c": 4.396}, "sites": [["Ca", "1a", 0, 0, 0], ["Al", "1d", "1/3", "2/3", 0.5], ["Si", "1f", "2/3", "1/3", 0.5]], "relaxed_in": "r²SCAN", "starting_structure": "a calculated one from the Materials Project", "slab": {"atoms": 12, "thickness_A": 14.5, "surface_cell": {"a": 4.19, "b": 4.4, "gamma": 90.0}}}, "ground_state": {"method": "r²SCAN", "program": "dft", "energy_above_hull_meV_per_atom": 0, "magnetic_order": "none"}, "notes_on_the_results": {"notes": ["Another cut of this face gives 1.1 J/m², as the mean of its two sides."]}, "run_times": {"this_property": ["The learned potential PET-OMat, first guess at the structure, which DFT may not use (3 atoms): 11 s on 4 vCPUs (AMD EPYC).", "The learned potential PET-OMat, screening and relaxations of candidate slabs, 3 runs (at most 112 atoms): from 37 s (1 face) to 1.8 min (12 faces) on 16 vCPUs, summing to 3.0 min.", "r²SCAN relaxation in a fixed cell, 4 runs (cell with vacuum): from 10 s (12 atoms, 81 k-points, 4 steps) to 35 s (18 atoms, 81 k-points, 4 steps) on 16 vCPUs (AMD EPYC), summing to 82 s.", "r²SCAN single point, 5 runs: from 9 s (3 atoms, 2,535 k-points) to 65 s (3 atoms, 4,056 k-points) on 4 vCPUs (AMD EPYC), summing to 3.0 min.", "r²SCAN single point, 3 runs (cell with vacuum): from 11 s (12 atoms, 169 k-points) to 31 s (18 atoms, 169 k-points) on 16 vCPUs (AMD EPYC), summing to 60 s.", "Together these used 99 vCPU-minutes.", "These runs were for 4 cuts of its faces together."]}}